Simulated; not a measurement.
{"formula": "(C4H4N2)(C4H4O4)", "space_group": "P-1", "property": "spin–orbit splittings at the band edges", "method": {"name": "r²SCAN with spin–orbit coupling", "program": "dft", "known_error": "In our tests on 11 semiconductors with no atom heavier than tellurium, r²SCAN's split-off energies were typically 5% under the measured ones (in Carrier and Wei, arXiv:cond-mat/0403409), while its gaps are usually too narrow, and its spin splittings have had only one test against measurement (Sakano et al., arXiv:1205.3005)."}, "notes": ["The bands, and so the gap, were made self-consistent with spin–orbit coupling, with no atom moved.", "The crystal has an inversion, which with time reversal keeps every level twofold, so no band's spins are split.", "Coordinates of k are in the reciprocal axes of the conventional cell.", "The remaining notes are on the crystal's structure and ground state.", "In a crystal of molecules, the gap in r²SCAN+rVV10 was typically 35 to 45% narrower than by G₀W₀ in our tests."], "structure": {"cell": {"a": 5.031, "b": 6.093, "c": 6.654, "alpha": 85.35, "beta": 83.62, "gamma": 85.47}, "sites": [["C", "2i", 0.0281, 0.1051, 0.4803], ["C", "2i", 0.1066, 0.6954, 0.9892], ["C", "2i", 0.1328, 0.3422, 0.8922], ["C", "2i", 0.2805, 0.1636, 0.3587], ["H", "2i", 0.1087, 0.7614, 0.4636], ["H", "2i", 0.1984, 0.8515, 0.9805], ["H", "2i", 0.2445, 0.2147, 0.8069], ["H", "2i", 0.4961, 0.4074, 0.2703], ["O", "2i", 0.3233, 0.3745, 0.3622], ["O", "2i", 0.4301, 0.0316, 0.2637], ["N", "2i", 0.2374, 0.5377, 0.8814]], "relaxed_in": "r²SCAN+rVV10", "starting_structure": "a measured one from the Crystallography Open Database"}, "values": {"r²SCAN_gap_without_the_coupling_eV": 3.2, "r²SCAN_gap_with_the_coupling_eV": 3.2, "valence_top_at": "near k = (0.46, 0.33, 0.46)", "conduction_bottom_at": "zone-boundary point k = (0.5, 0, 0.5)", "valence_spin_splitting_meV": 0, "valence_spin_splitting_coefficient_α_eV_Å": 0, "conduction_spin_splitting_meV": 0, "conduction_spin_splitting_coefficient_α_eV_Å": 0}, "ground_state": {"method": "r²SCAN+rVV10", "program": "dft", "energy_above_hull_meV_per_atom": 248, "magnetic_order": "none"}, "notes_on_the_results": {"notes": ["Without the coupling, neither edge is a threefold level that lies clear of the other bands, so no split-off energy is given.", "The remaining notes are on the crystal's structure and ground state.", "Its volume ends 6% smaller than in the measured structure from which it began. The calculation leaves out thermal and zero-point expansion."]}, "run_times": {"this_property": ["r²SCAN single point (22 atoms, 48 k-points): 6 s on 4 vCPUs (AMD EPYC).", "r²SCAN single point (22 atoms, 192 k-points): 7 s on 16 vCPUs (AMD EPYC).", "r²SCAN single point with band energies, 2 runs (22 atoms, 48 k-points): 7 s (bands at 185 k-points) and 7 s (bands at 54 k-points) on 16 vCPUs (AMD EPYC).", "r²SCAN+SOC single point with band energies (22 atoms, 48 k-points, with a search for the band edges over many further k-points): 9 s on 16 vCPUs (AMD EPYC).", "Together these used 8.4 vCPU-minutes."]}}